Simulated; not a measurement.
{"formula": "Na3Ni3IO8", "space_group": "R-3m", "property": "magnetic ground state among collinear orders", "method": {"name": "r²SCAN+U (U = 2.4 eV on Ni)", "program": "dft", "known_error": "On oxides and halides with a U in our tests, it told rightly whether a magnet has a net moment or is an antiferromagnet in 158 of 184, missed measured ordered moments by 0.3 μB on average, and gave an order to 10 of 11 that really have none. Its competing phases and elements may have used any of our builds. Put on one zero, their energies agreed within 0.13 meV per atom in nine of ten, but about one magnetic run in fifty ended in another state."}, "notes": ["The moments are spins alone, and a site's is that within a sphere whose radius is about 0.4 of its atom's shortest bond.", "A label such as O1 counts that element's sites, in the structure's order.", "The values with spin–orbit coupling rest on a further run, with no atom moved and the spins started along c. All the others leave it out.", "In our tests on oxides of divalent Mn or Ni, the gap in r²SCAN with a U was mostly too narrow, by up to 1.8 eV."], "caution": "Some of these results are doubtful; see the notes after them.", "values": {"magnetic_order": "ferromagnetic", "kind_of_order_is_decided_in_this_method": false, "net_moment_μB_per_formula_unit": 6.0, "magnetisation_T": 0.4, "site_moments_μB": {"Ni": 1.69, "O1": 0.14, "O2": 0.07}, "with_spin_orbit": {"sizes_of_spin_moments_μB": {"Ni": 1.68}, "net_spin_moment_μB_per_formula_unit": 6.0}, "without_it_on_the_same_k_points": {"sizes_of_spin_moments_μB": {"Ni": 1.69}, "net_spin_moment_μB_per_formula_unit": 6.0}, "list_of_orders": [{"order": "spins opposed in none of the Ni–Ni pairs at 3.06 Å, none at 5.29 Å and all at 5.70 Å", "energy_meV_per_magnetic_atom": -0.1}, {"order": "parallel spins", "energy_meV_per_magnetic_atom": 0}, {"order": "spins opposed in 1/3 of the Ni–Ni pairs at 3.06 Å, 2/3 at 5.29 Å and 1/3 at 5.70 Å", "energy_meV_per_magnetic_atom": 0.2}, {"order": "spins opposed in 2/3 of the Ni–Ni pairs at 3.06 Å, 1/3 at 5.29 Å and 1/3 at 5.70 Å", "energy_meV_per_magnetic_atom": 3.7}]}, "structure": {"cell": {"a": 6.113, "c": 16.245}, "sites": [["Na", "9d", 0.5, 0, 0.5], ["Ni", "9e", 0.5, 0, 0], ["I", "3a", 0, 0, 0], ["O", "6c", 0, 0, 0.2705], ["O", "18h", 0.1477, 0.8523, 0.0657]], "relaxed_in": "r²SCAN+U (U = 2.4 eV on Ni)", "starting_structure": "a calculated one from the Alexandria database"}, "ground_state": {"method": "r²SCAN+U", "program": "dft", "energy_above_hull_meV_per_atom": 30}, "notes_on_the_results": {"notes": ["By their coarse meshes of k-points, the list's energies can be several meV off.", "The magnetic order is undecided, since the lowest states are too close to rank with confidence. One of them has opposed spins and no net moment, and the values are for another.", "No state is clearly lower than this one, of those found from eight collinear starts. The list's distances and energies, per Ni, are from rougher runs with fewer k-points, on the structure relaxed from parallel spins. With the full k-points, and relaxed only where that promised a gain, the best other state lies 0.1 meV per Ni lower. That is so slight that parallel spins are shown by convention. The list leaves out further states, from +3.7 up."]}}